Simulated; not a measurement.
{"formula": "YbOsB2", "space_group": "Pnma", "property": "magnetic moments under pressure", "method": {"name": "r²SCAN, from cells of slightly less and more volume with the shape and atoms relaxed, at 0 K", "program": "dft", "known_error": "In our tests of r²SCAN on three strongly magnetic metals, the net moment's fall with pressure was within 12% of the measured one in two of them, but three times too small in YFe₂, and in 29 crystals whose d ln m/d ln V was 1 or more, another meta-GGA found no magnetic order in half, and typically differed by a factor of two in the rest."}, "notes": ["The values leave out spin–orbit coupling.", "The remaining notes are on the crystal's structure and ground state.", "r²SCAN binds trivalent Yb too weakly, by about 0.6 eV for each Yb atom beyond its usual error, and divalent YbCl₂ by 0.4, in our tests against measurement. It also puts Yb's filled 4f levels too high, which narrows the gap of a compound of divalent Yb or closes it."], "caution": "The crystal's structure or ground state is in some doubt; see the notes after the results.", "values": {"log_moment_slope_with_log_volume": 5.26, "hydrostatic_bulk_modulus_GPa": 211}, "structure": {"cell": {"a": 5.813, "b": 5.234, "c": 6.31}, "sites": [["Yb", "4c", 0.0107, 0.25, 0.1625], ["Os", "4c", 0.1804, 0.25, 0.6874], ["B", "8d", 0.1349, 0.5769, 0.4618]], "relaxed_in": "r²SCAN", "starting_structure": "a calculated one from the Materials Project"}, "ground_state": {"method": "r²SCAN", "program": "dft", "energy_above_hull_meV_per_atom": 0, "magnetic_order": "antiferromagnetic", "kind_of_order_is_decided_in_this_method": false}, "notes_on_the_results": {"notes": ["With 2% less and more volume (steps of 0.02 in ln V), and the shape and atoms relaxed, in the same magnetic order, the pressure changes by +4.41 and −4.04 GPa, which is a bulk modulus of 211 GPa. Each 1% of volume changes a by 0.39%, b by 0.31% and c by 0.29%.", "The integral of the spin density's size, which is 0.07 μB per atom, changes by −11.92% when squeezed and by +9.12% when stretched, so d ln m/d ln V is 5.26.", "The remaining notes are on the crystal's structure and ground state.", "The magnetic order is undecided, since the lowest states are too close to rank with confidence. Only some starts reach its moments, and DFT often gives such a metal moments that the real one lacks, so this one's may not be real.", "Spin–orbit coupling takes the ground state's density of states at the Fermi level from 0.22 to 0.54 per eV per atom. So large a change may come from a sharp peak, and is then unreliable.", "Spin–orbit coupling takes the ground state's largest spin moment from 0.21 to 0.13 μB."]}, "run_times": {"this_property": ["r²SCAN relaxation in a fixed cell, 6 runs (16 atoms, 490 k-points, spin-polarised): from 7.1 min (4 steps) to 11 min (5 steps) on 16 vCPUs (AMD EPYC), summing to 55 min."]}}